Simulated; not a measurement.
{"formula": "Sc2MoB6", "space_group": "P6/mmm", "property": "orbital make-up of the electronic states", "method": {"name": "r²SCAN, with Löwdin's projections of the states", "program": "our DFT code", "known_error": "In our tests on 61 crystals, our DFT code and VASP agreed within 0.05 eV on a centre and 1 point on a share nine times in ten, but another choice of orbitals often changes a share by 10 to 60% of itself, and typically moves a centre by 0.1 eV, or by 0.3 for an early metal's d and 0.7 for a metal's p."}, "notes": ["Our DFT code projects the states on free atoms' orbitals, made orthogonal by Löwdin's method, and our own script averages over energy, so counts and shares are approximate.", "A shell's centre is the mean energy of the middle 80% of its filled states, over all its element's atoms, and its marks are the means around their 10% and 90% points. Its count includes its share of the bonds, so a formally empty shell has one too.", "Energies are from the Fermi level, and states are counted down to −17 eV. A shell may have gaps between its marks, so its centre is a mean and needn't be a level. Weight in a distant band can pull a mark far out, and the centre too.", "Densities of states are of both spins, and are converged to about 5%, except beside narrow peaks and in dips. Those at the Fermi level are averaged over about 0.1 eV, so beside a steep edge they take in its tail.", "The rest of the states lies in shells that aren't named, such as most elements' outer s, or in no orbital, as between the atoms. Most metals' empty p shells aren't projected on, so their neighbours' counts and shares take in part of that weight.", "The d shell of Sc is wide enough to take in part of the neighbours' states, so its weight in the filled states and at the Fermi level can be too high."], "caution": "The crystal's structure or ground state is in some doubt; see the notes after the results.", "values": {"filled_shells": {"Sc 3d": {"electrons_per_atom": 1.9, "centre_eV": -3.52, "lower_mark_eV": -9.0, "upper_mark_eV": -0.9}, "Mo 4d": {"electrons_per_atom": 5.0, "centre_eV": -3.72, "lower_mark_eV": -8.4, "upper_mark_eV": -1.1}, "B 2p": {"electrons_per_atom": 2.5, "centre_eV": -4.95, "lower_mark_eV": -9.6, "upper_mark_eV": -2.2}}, "states_at_the_fermi_level_per_eV_per_atom": 0.13, "mean_states_per_eV_per_atom_in_ranges_from_the_fermi_level": {"−1.5 to 0 eV": 0.17, "−0.3 to 0 eV": 0.1, "0 to 0.3 eV": 0.22, "0 to 1.5 eV": 0.3}, "shares_at_the_fermi_level_percent": {"Mo 4d": 46, "Sc 3d": 30, "B 2p": 22, "the rest": 3}, "states_at_the_fermi_level_per_eV_per_atom_of_its_element": {"Sc 3d": 0.17, "Mo 4d": 0.53, "B 2p": 0.043}}, "structure": {"cell": {"a": 5.34, "c": 3.401}, "sites": [["Sc", "2c", "1/3", "2/3", 0], ["Mo", "1a", 0, 0, 0], ["B", "6k", 0.3294, 0, 0.5]], "relaxed_in": "r²SCAN", "starting_structure": "a calculated one from the Alexandria database"}, "ground_state": {"method": "r²SCAN", "program": "our DFT code", "energy_above_hull_meV_per_atom": 46, "magnetic_order": "none"}, "notes_on_the_results": {"notes": ["Within 1.5 eV of the Fermi level the density of states, per eV and atom and averaged over about 0.1 eV, is highest (0.44) at +0.35 eV. Within 1.5 eV of the Fermi level it is lowest (0.097) at −0.25 eV.", "The remaining notes are on the crystal's structure and ground state.", "The crystal lies 46 meV per atom above another structure of this formula, one from our own calculations in space group R-3m."]}, "run_times": {"this_property": ["Our DFT code, r²SCAN single point with density of states (9 atoms, 640 k-points, 3,724-point k-mesh for the density of states): 21 s on 4 vCPUs (AMD EPYC)."]}}